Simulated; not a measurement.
{"formula": "CaCu3Ga2Sb2O12", "space_group": "Pn-3", "property": "Mössbauer parameters", "of": {"nucleus": "121Sb"}, "method": {"name": "r²SCAN", "program": "dft", "known_error": "In our tests its isomer shifts missed 16 measured ones by 0.5 mm/s on average, and its quadrupole couplings missed 83 measured ones of various elements, three of them Sb's, by 10% in the median."}, "notes": ["The parameters are for atoms at rest. Velocities are for the γ ray of 37.13 keV. They are calculated without the U, on the structure and in the magnetic order that r²SCAN+U gave. The coupling is eQVzz, for the ground level's tabulated quadrupole moment Q of −543 mb (Stone, IAEA, INDC(NDS)-0833, 2021).", "The hyperfine field rests on the calculated magnetic order, leaves out its orbital and dipolar parts, and isn't given as a value. At Sb in Pd₂MnSb it was 15% too large (Phys. Rev. C 13, OSTI 7362589).", "The isomer shift is against InSb, from the density at the nucleus by a straight line that is fitted to the measured shifts of 16 sites. In our tests that line put InSb itself at +0.47 mm/s, and not at zero. How well it ranks similar crystals hasn't been tested.", "Spin–orbit coupling is left out, which can move the gradients at and beside Sb. In our tests it moved some heavy elements' by next to nothing, and Bi's in Bi₂Se₃ by over half.", "The gradients are those of the magnetic state, whose order, uneven filling of the orbitals or slight distortion can give a site a gradient or an asymmetry that the structure's symmetry forbids.", "The remaining notes are on the crystal's structure and ground state.", "In our tests on ten oxides and oxychlorides of divalent Cu, the gap in r²SCAN with a U missed measured ones by 0.4 eV on average, and was from 1.0 too narrow to 0.4 too wide.", "r²SCAN+U can choose the wrong magnetic order, or give one to a crystal that really has none."], "caution": "The crystal's structure or ground state is in some doubt; see the notes after the results.", "values": {"sites": {"Sb": {"isomer_shift_mm_per_s": 8.19, "quadrupole_coupling_mm_per_s": 0.57, "Vzz_1e21_V_per_m2": -1.31, "asymmetry": 0, "Vzz_axis": "along ⟨111⟩", "contact_hyperfine_field_T": null}}}, "structure": {"origin_choice": 2, "cell": {"a": 7.459}, "sites": [["Ca", "2a", 0.25, 0.25, 0.25], ["Cu", "6d", 0.25, 0.75, 0.75], ["Ga", "4b", 0, 0, 0], ["Sb", "4c", 0.5, 0.5, 0.5], ["O", "24h", 0.0541, 0.5724, 0.7499]], "relaxed_in": "r²SCAN+U (U = 3 eV on Cu)", "starting_structure": "a calculated one from the Open Quantum Materials Database"}, "ground_state": {"method": "r²SCAN+U", "program": "dft", "energy_above_hull_meV_per_atom": 17, "magnetic_order": "ferromagnetic"}, "notes_on_the_results": {"notes": ["At Sb the calculation gives a contact hyperfine field of −1.4 T, counted as positive along the crystal's net spin moment.", "By Löwdin's projections, Sb's valence shell holds 0.97 s and 1.80 p electrons, of which the p orbital along the axis of Vzz holds 0.61 electrons, and the two across it 0.60 each on average. These counts move charge from anions to cations, so they compare only between sites with like neighbours, and to about 0.03 electron. In our tests an imbalance of under 0.2 electron followed the gradient poorly. In a few test crystals an s electron was worth about −19 mm/s of shift, and a p electron +1.", "The remaining notes are on the crystal's structure and ground state.", "The electrons with a U may settle in several states, and this is the lowest that a search found in this cell."]}, "run_times": {"this_property": ["r²SCAN single point (40 atoms, 3×3×3 k-mesh, spin-polarised): 37 s on 4 vCPUs (AMD EPYC).", "r²SCAN single point, 2 runs (40 atoms, 5×5×5 k-mesh, spin-polarised): 44 to 54 s each on 16 vCPUs (AMD EPYC).", "r²SCAN single point with electric field gradients (40 atoms, 5×5×5 k-mesh, spin-polarised): 40 s on 16 vCPUs (AMD EPYC).", "Together these used 39 vCPU-minutes."]}}